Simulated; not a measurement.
{"material": "amorphous SiO₂/largely crystalline HfO₂ with an oxide layer of 75% La and 25% Hg", "family": "dipole layers between amorphous silica and largely crystalline hafnia", "design": {"dopant": "La", "codopant": "Hg", "share": 25}, "added_cations_1e14_per_cm2": {"Hg": 1.81, "La": 5.44}, "method": "Learned potentials made this structure. NEP89 quenched the two films, and PET-MAD relaxed them, and then, with every mass set to 25 u, melted the middle of the stack at 5000 K, held it at 3200 K for 4.5 ps, cooled it to 1400 K in 9 ps and then to 100 K, and relaxed it. r²SCAN at 500 eV (PAW, Γ point, dipole correction) then relaxed it for up to 12 steps, towards 0.12 eV/Å. Atoms tagged 0 stayed where the potentials put them, and those tagged 2 moved as one body. The undoped stacks' and crystalline oxides' values were calculated beforehand in the DFT code, with the same PAW files. A threshold shift is the vacuum step of a blank, which is the same stack with a layer of HfO₂, less this stack's.", "check_against_measurements": "This method missed its check: for six elements, differences between mean shifts were 0.32 V off, where 0.25 was allowed and predicting no change gives 0.44. That supports a large change's direction, and not its size. The other quantities are unchecked. No measured shift was compared for Hg.", "limits": "There is no silicon channel, gate metal or fixed charge, and the layer was put at the interface by hand. The potentials have no explicit long-range electrostatics. PET-MAD's energies favour large dipoles more than r²SCAN's do, so it probably exaggerates differences between layers. The slab's free faces can set its gap. The melt's height is fixed by an assumed volume for each oxide, which the added thickness mostly repeats.", "note": "This is one small glass. Its step scatters from glass to glass by 0.6 to 1.2 V, depending on the layer, so only the mean of many is a prediction. A state's shares are as the DFT code divides it among the atoms, and another division would give other shares.", "zero_of_the_shifts": "The blank only adds HfO₂ to HfO₂, which should shift nothing, yet its vacuum step lies 0.26 ± 0.05 V from that of the stack with no layer, for an unknown cause. So the zero of these shifts is unsure by about that much, and those from the blank were mostly more negative than the measured ones.", "threshold_shift_of_all_cells_V": {"mean": -0.756, "standard_error": 0.068, "cells": 102, "mean_from_the_stack_with_no_layer": -0.483}, "r2SCAN": {"vacuum_step_hafnia_less_silica_eV": -2.029, "slab_gap_eV": 3.054, "highest_filled_state_shares": {"Si": 0.01, "O": 0.88, "Hf": 0.0, "La": 0.04, "Hg": 0.07}, "lowest_empty_state_shares": {"Si": 0.0, "O": 0.4, "Hf": 0.59, "La": 0.0, "Hg": 0.0}, "threshold_shift_V": 0.196, "largest_force_left_eV_per_angstrom": 0.067, "dopants": {"Hg": {"effective_coordination_number": 1.99, "oxygen_bond_angstrom": 2.02, "share_of_its_oxygens_on_Si": 0.75, "share_of_its_oxygens_on_Hf": 0.25}, "La": {"effective_coordination_number": 5.18, "oxygen_bond_angstrom": 2.431, "share_of_its_oxygens_on_Si": 0.41, "share_of_its_oxygens_on_Hf": 0.74}}, "Si_O_Si_bridges": 40, "oxygens_on_one_Si": 16, "O_O_bonds": 0}, "structure_from_the_learned_potentials": {"cell_angstrom": [10.5, 10.5, 30.0], "elements": "Si O O O O Si O Si O O O O O O O O Si O O O O Si Si O Si Si Si Si O O O O O O O O O Si O O O Si Si O O O Si O Si Si Si Si O O Si O O O O O O O Si Si O O Si Si O Si O O Hf O O O Hf O O Hf O Hf Hf Hf O O O Hf Hf Hf O O O O O O O O O O O Hf O Hf Hf O O O Hf Hf O Hf O Hf O O O O O Hf Hf O O O O O Hf O O O O Hf Hf O Hf O O O O O O O Hf Hf La O O Hg La La O O O La La O O Hg O La O O O", "tags": "1111100110011010000000000111011101111111110010011001101101101011000000012121111111212112121212121221222211211111112122222122211122122111222212221111111111111111111", "positions_angstrom": [[0.272, 5.452, 15.26], [5.258, 3.529, 10.732], [7.372, 4.014, 14.475], [2.592, 7.959, 11.13], [3.984, 10.324, 10.703], [8.188, 0.898, 7.085], [1.486, 5.811, 5.436], [2.581, 9.621, 11.242], [1.399, 6.635, 15.281], [5.612, 6.841, 7.433], [10.018, 4.666, 8.695], [6.97, 0.412, 12.531], [0.784, 3.229, 11.697], [2.063, 1.444, 8.056], [8.594, 9.438, 10.851], [3.98, 1.221, 6.107], [5.26, 0.381, 6.678], [0.76, 6.857, 7.751], [5.217, 0.581, 8.279], [10.128, 4.132, 6.189], [8.543, 2.496, 7.412], [6.962, 6.324, 8.231], [1.515, 7.2, 6.345], [6.756, 0.891, 6.273], [4.861, 9.972, 9.387], [2.716, 6.353, 11.051], [9.984, 2.453, 11.031], [6.389, 5.132, 13.762], [9.312, 0.175, 6.111], [4.628, 1.955, 14.036], [6.612, 5.366, 12.165], [2.161, 5.573, 12.365], [3.102, 7.544, 6.559], [9.347, 5.976, 15.803], [3.774, 3.774, 15.912], [2.161, 9.892, 12.744], [6.243, 9.41, 9.98], [7.723, 2.84, 15.591], [1.512, 10.263, 10.201], [10.462, 1.769, 9.605], [6.548, 5.577, 9.594], [3.94, 3.382, 14.349], [1.259, 4.335, 6.15], [4.125, 8.691, 8.694], [1.707, 5.764, 9.93], [7.865, 5.227, 7.366], [2.407, 1.551, 6.426], [9.056, 9.76, 13.627], [5.698, 7.885, 14.931], [0.943, 5.465, 8.573], [9.067, 4.085, 7.444], [7.75, 9.189, 9.46], [4.862, 4.613, 13.802], [0.387, 9.993, 7.975], [8.532, 10.392, 12.229], [6.623, 6.559, 14.523], [1.448, 0.438, 5.73], [9.454, 1.206, 11.935], [2.492, 3.368, 13.661], [7.754, 7.709, 8.664], [8.782, 3.534, 10.939], [8.077, 10.421, 8.43], [5.642, 5.085, 10.84], [1.399, 4.206, 12.841], [0.643, 8.482, 5.793], [5.111, 9.277, 6.354], [0.287, 9.986, 6.352], [4.492, 8.036, 7.237], [2.027, 2.975, 5.692], [0.948, 0.635, 8.976], [1.867, 4.512, 7.653], [7.142, 1.383, 15.16], [8.441, 9.648, 23.025], [7.233, 4.481, 19.554], [4.56, 9.641, 24.512], [3.355, 2.805, 20.875], [10.011, 0.935, 20.409], [5.865, 9.398, 20.128], [4.114, 8.247, 18.301], [1.981, 4.225, 20.365], [5.8, 6.685, 20.341], [3.98, 7.823, 20.24], [0.606, 0.886, 24.122], [5.54, 0.243, 14.5], [7.326, 0.899, 22.742], [8.456, 6.291, 20.991], [9.332, 7.618, 19.037], [5.858, 0.894, 24.136], [7.489, 8.017, 20.11], [3.198, 6.132, 23.031], [3.398, 9.647, 20.984], [1.751, 9.634, 24.55], [3.354, 5.878, 20.896], [4.56, 6.135, 24.513], [4.521, 4.715, 18.62], [1.753, 6.131, 24.55], [5.161, 8.876, 13.779], [7.006, 6.147, 24.564], [1.756, 2.632, 24.549], [9.409, 4.155, 18.44], [4.61, 4.391, 22.548], [0.608, 7.884, 24.127], [4.606, 0.889, 22.55], [0.608, 4.384, 24.126], [0.292, 2.942, 17.486], [4.058, 0.382, 18.729], [4.563, 2.643, 24.505], [4.561, 0.077, 16.209], [7.518, 2.42, 18.794], [0.209, 7.778, 20.376], [9.278, 2.482, 15.988], [4.879, 0.587, 20.493], [0.487, 5.663, 20.488], [9.268, 4.476, 20.417], [9.853, 0.898, 22.538], [0.47, 2.826, 20.415], [9.858, 7.892, 22.543], [4.611, 7.883, 22.553], [9.811, 9.647, 24.496], [5.857, 4.394, 24.138], [8.444, 6.147, 23.031], [6.986, 8.028, 18.164], [7.328, 7.895, 22.745], [7.006, 2.645, 24.558], [7.003, 9.645, 24.555], [8.592, 9.639, 20.892], [5.35, 4.677, 20.349], [6.839, 0.643, 18.05], [2.08, 0.884, 22.734], [9.812, 6.142, 24.504], [8.457, 2.531, 20.829], [8.442, 2.648, 23.027], [3.196, 9.635, 23.033], [0.617, 9.879, 19.944], [5.606, 9.549, 17.69], [1.965, 7.682, 19.454], [9.855, 4.396, 22.542], [2.084, 7.882, 22.741], [7.328, 4.4, 22.747], [2.08, 4.383, 22.736], [0.366, 9.487, 16.164], [9.814, 2.644, 24.498], [5.859, 7.891, 24.14], [3.196, 2.635, 23.028], [1.94, 9.7, 17.87], [7.036, 3.384, 17.0], [1.979, 4.011, 18.437], [6.251, 2.034, 11.557], [3.877, 2.484, 17.787], [7.845, 5.893, 17.385], [4.599, 7.246, 15.907], [0.183, 4.688, 13.808], [1.666, 1.506, 17.528], [8.874, 10.316, 16.1], [3.058, 5.907, 16.906], [10.007, 7.133, 12.329], [9.378, 1.406, 18.542], [9.262, 5.479, 11.529], [6.64, 9.043, 15.765], [0.638, 8.405, 13.668], [4.272, 5.961, 10.833], [0.921, 4.336, 16.238], [5.76, 2.374, 19.888]]}, "structure_after_r2SCAN": {"cell_angstrom": [10.5, 10.5, 30.0], "elements": "Si O O O O Si O Si O O O O O O O O Si O O O O Si Si O Si Si Si Si O O O O O O O O O Si O O O Si Si O O O Si O Si Si Si Si O O Si O O O O O O O Si Si O O Si Si O Si O O Hf O O O Hf O O Hf O Hf Hf Hf O O O Hf Hf Hf O O O O O O O O O O O Hf O Hf Hf O O O Hf Hf O Hf O Hf O O O O O Hf Hf O O O O O Hf O O O O Hf Hf O Hf O O O O O O O Hf Hf La O O Hg La La O O O La La O O Hg O La O O O", "tags": "1111100110011010000000000111011101111111110010011001101101101011000000012121111111212112121212121221222211211111112122222122211122122111222212221111111111111111111", "positions_angstrom": [[0.176, 5.157, 15.084], [5.206, 3.442, 10.544], [7.237, 3.671, 14.319], [2.582, 7.936, 11.101], [3.99, 10.303, 10.716], [8.188, 0.898, 7.085], [1.486, 5.811, 5.436], [2.58, 9.602, 11.247], [1.347, 6.296, 15.197], [5.612, 6.841, 7.433], [10.018, 4.666, 8.695], [6.947, 0.324, 12.35], [0.725, 3.256, 11.408], [2.063, 1.444, 8.056], [8.644, 9.393, 10.781], [3.98, 1.221, 6.107], [5.26, 0.381, 6.678], [0.76, 6.857, 7.751], [5.217, 0.581, 8.279], [10.128, 4.132, 6.189], [8.543, 2.496, 7.412], [6.962, 6.324, 8.231], [1.515, 7.2, 6.345], [6.756, 0.891, 6.273], [4.861, 9.972, 9.387], [2.72, 6.332, 11.026], [9.898, 2.423, 10.9], [6.286, 4.815, 13.628], [9.312, 0.175, 6.111], [4.518, 1.658, 13.648], [6.558, 5.164, 12.08], [2.16, 5.521, 12.328], [3.102, 7.544, 6.559], [9.252, 5.727, 15.547], [3.628, 3.313, 15.644], [2.189, 9.808, 12.768], [6.25, 9.41, 9.961], [7.51, 2.438, 15.382], [1.516, 10.296, 10.227], [10.367, 1.714, 9.5], [6.54, 5.557, 9.57], [3.827, 3.051, 14.061], [1.259, 4.335, 6.15], [4.125, 8.691, 8.694], [1.704, 5.759, 9.92], [7.865, 5.227, 7.366], [2.407, 1.551, 6.426], [9.043, 9.669, 13.495], [5.649, 7.604, 14.685], [0.943, 5.465, 8.573], [9.067, 4.085, 7.444], [7.752, 9.178, 9.431], [4.752, 4.334, 13.642], [0.387, 9.993, 7.975], [8.532, 10.358, 12.124], [6.497, 6.191, 14.485], [1.448, 0.438, 5.73], [9.436, 1.195, 11.868], [2.407, 3.142, 13.335], [7.754, 7.709, 8.664], [8.663, 3.461, 10.812], [8.077, 10.421, 8.43], [5.595, 4.986, 10.738], [1.359, 4.117, 12.62], [0.643, 8.482, 5.793], [5.111, 9.277, 6.354], [0.287, 9.986, 6.352], [4.492, 8.036, 7.237], [2.027, 2.975, 5.692], [0.948, 0.635, 8.976], [1.867, 4.512, 7.653], [6.905, 1.008, 14.948], [8.01, 9.036, 22.738], [6.875, 3.864, 19.329], [4.129, 9.03, 24.225], [2.887, 2.17, 20.613], [9.596, 0.401, 20.114], [5.402, 8.768, 19.924], [3.68, 7.626, 18.058], [1.59, 3.652, 20.1], [5.388, 6.085, 20.092], [3.561, 7.23, 20.005], [0.175, 0.275, 23.835], [5.368, -0.074, 14.145], [6.895, 0.288, 22.455], [8.07, 5.723, 20.703], [8.918, 6.992, 18.71], [5.427, 0.282, 23.849], [7.027, 7.429, 19.826], [2.767, 5.521, 22.744], [2.942, 9.076, 20.685], [1.32, 9.023, 24.263], [2.95, 5.266, 20.616], [4.129, 5.524, 24.226], [4.204, 4.13, 18.333], [1.322, 5.52, 24.263], [5.18, 8.497, 13.437], [6.575, 5.536, 24.277], [1.324, 2.021, 24.262], [9.168, 3.764, 18.172], [4.179, 3.78, 22.261], [0.178, 7.273, 23.84], [4.176, 0.278, 22.263], [0.176, 3.773, 23.839], [0.007, 2.539, 17.223], [3.664, -0.253, 18.38], [4.132, 2.032, 24.218], [4.358, -0.29, 15.821], [7.058, 1.805, 18.546], [-0.261, 7.147, 20.123], [9.069, 2.102, 15.713], [4.439, -0.022, 20.178], [0.09, 5.081, 20.276], [8.862, 3.889, 20.131], [9.422, 0.287, 22.252], [0.046, 2.262, 20.103], [9.427, 7.281, 22.256], [4.18, 7.272, 22.266], [9.38, 9.036, 24.21], [5.426, 3.783, 23.851], [8.013, 5.536, 22.744], [6.544, 7.457, 17.887], [6.898, 7.284, 22.458], [6.575, 2.034, 24.271], [6.572, 9.034, 24.268], [8.138, 9.008, 20.618], [4.986, 4.072, 20.071], [6.366, 0.051, 17.864], [1.649, 0.273, 22.447], [9.381, 5.531, 24.217], [8.035, 1.905, 20.548], [8.011, 2.037, 22.74], [2.765, 9.024, 22.746], [0.124, 9.29, 19.684], [5.168, 8.933, 17.287], [1.53, 7.105, 19.262], [9.424, 3.784, 22.255], [1.653, 7.271, 22.454], [6.897, 3.79, 22.46], [1.649, 3.772, 22.449], [0.106, 8.961, 15.939], [9.383, 2.033, 24.212], [5.428, 7.28, 23.853], [2.765, 2.024, 22.741], [1.522, 9.114, 17.738], [6.803, 2.892, 16.794], [1.69, 3.478, 18.183], [6.241, 1.952, 11.354], [3.481, 1.886, 17.442], [7.719, 5.49, 17.079], [4.513, 7.211, 15.759], [0.12, 4.512, 13.584], [1.255, 0.983, 17.274], [8.662, 9.975, 15.908], [3.002, 5.486, 16.669], [9.965, 7.027, 12.209], [8.948, 0.885, 18.244], [9.179, 5.398, 11.412], [6.564, 8.738, 15.504], [0.598, 8.229, 13.579], [4.262, 5.909, 10.794], [0.706, 3.937, 16.0], [5.293, 1.805, 19.641]]}, "run_times": ["melt and quench of 2 cells with the learned potential PET-MAD, 64 runs (163 atoms): 2,840 to 6,545 s each on 4 vCPUs (AMD EPYC, Intel Xeon).", "r²SCAN relaxation, 112 runs (163 atoms): 130 to 1,193 s each on 16 vCPUs (AMD EPYC, Intel Xeon).", "HSE06 single point, 4 runs (163 atoms): 837 to 1,008 s each on 16 vCPUs (Intel Xeon)."]}